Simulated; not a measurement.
{"material": "Pnma YScO₃(100) on monolayer WS₂", "what": "A dielectric film's permittivity, and the inverse capacitance of its ideal interface, calculated in r²SCAN+rVV10", "check_against_measurements": "The interface capacitance from this method failed its check against measurements, so it is only an ideal, abrupt interface's and shouldn't be taken for a real device's. On six measured capacitors it did worse than guessing, being about 60 m²/F too low for two of amorphous Al₂O₃, for which sapphire stood in, and from 7 too low to 9 too high for the others. The permittivities were far better than guessing, but also missed the bars that were set beforehand: the static one through a few crystals with soft modes, and the electronic one narrowly.", "cell": {"method": "Both lattices are from r²SCAN+rVV10 in VASP, and the channel is strained to fit the film. This is the pair's smallest fit, whose faces needn't be those that would grow. The learned potential PET-MAD, with D3's dispersion, relaxed 32 placings and chose the endings and how the two lie, on a thicker channel that was then cut to one layer. r²SCAN+rVV10 in our DFT code then relaxed the stack to 0.01 eV/Å, within any symmetry that it nearly had, and with the channel's furthest plane of atoms held where that potential left it. The DFT runs have no spin. It wasn't searched for unstable modes, and nothing tests whether the two would react.", "film": {"bulk_lattice_lengths_A": [5.715, 7.888, 5.417], "atoms": 180, "thickness_between_outer_atoms_A": 24.4, "plane_at_the_interface_before_relaxing": "4 O"}, "channel": {"bulk_lattice_lengths_A": [3.167, 3.167, 12.419], "atoms": 30, "thickness_between_outer_atoms_A": 3.3, "plane_at_the_interface_before_relaxing": "10 S", "strain_in_the_plane": "−0.4% and −1.3%"}, "shortest_distance_across": "2.95 Å, from the channel's S to the film's O"}, "warnings": ["The film meets the channel with a bare cut of its crystal, whose atoms lack neighbours. A real, passivated face may lie further off, and each Å of vacuum adds 11.3 m²/F."], "definitions": "The permittivity is along the film's normal. For a film of thickness t, 1/C per area is t/(ε ε₀) plus this one interface's inverse capacitance, and a capacitor's other interface adds its own. t counts from where the film would begin if all its atoms had the density of its middle, and each Å by which that plane is moved into the film adds 11.29/ε m²/F. A negative value only means that the film acts thinner than t. The added oxide thickness is the same quantity in Å of SiO₂. The channel's quantum capacitance is left out, and is a further term in series, which can be far larger. Here t counts from 1.86 Å above the channel's highest atom. Our DFT code's own output counts t from the input's dielectric_boundary, midway between the two sides, so it prints another value.", "with_relaxed_ions": {"method": "r²SCAN+rVV10, on 6×3 k-points with 0.026 eV of Fermi–Dirac smearing. A charged sheet over the film draws in 3×10¹² electrons per cm², and the values come from a straight line through the potential's change in the film. The ions relax in its field, at 0 K, with the film free along its normal and in shear but clamped in its plane. Constant forces cancel those that the first relaxation left.", "program": "Our DFT code (PAW, 500 eV)", "known_error": "The permittivity was a median of 4% from measurements at room temperature, on 39 crystals, but four of the five measured above 30 came out 18 to 110% too high. The inverse capacitance failed its check, and in trials on about 40 stacks a thicker film, a tighter relaxation or an electrode's finer k-mesh moved it by up to 0.8 m²/F, but for one that then fell into another structure.", "errors_from_the_lines_bend_and_any_leak_alone": {"permittivity": 0.2, "inverse_capacitance_m2_per_F": 0.06}, "static_permittivity": 20.2, "inverse_interface_capacitance_m2_per_F": 4.6, "added_oxide_thickness_A": 1.6}, "with_frozen_ions": {"method": "r²SCAN+rVV10, on 6×3 k-points with 0.026 eV of Fermi–Dirac smearing. A charged sheet over the film draws in 3×10¹² electrons per cm², and the values come from a straight line through the potential's change in the film. The ions are frozen.", "program": "Our DFT code (PAW, 500 eV)", "known_error": "The permittivity was 5% too high on average, against 36 measured crystals. This inverse capacitance wasn't compared with measurements. A k-mesh twice as fine moved it by up to 0.3 m²/F on ten electrodes. VASP repeated it within 0.5 on five of the six stacks that had a value in both codes.", "errors_from_the_lines_bend_and_any_leak_alone": {"permittivity": 0.003, "inverse_capacitance_m2_per_F": 0.02}, "electronic_permittivity": 4.43, "inverse_interface_capacitance_m2_per_F": 6.3, "added_oxide_thickness_A": 2.2}, "bulk_crystal": {"method": "The dielectric response of the film's bulk crystal in r²SCAN+rVV10, along the film's normal, at 0 K and in a fixed cell", "program": "our DFT code", "known_error": "Against measurements, the electronic value was 5% too high on average (41 crystals). The static one was a median of 5% off (43), but up to 60% too high where a mode is soft, and over three times too high in rutile.", "warnings": ["Some of these results are doubtful; see the notes after them."], "pressure_at_this_lattice_GPa": -0.9, "static_permittivity": 20.6, "electronic_permittivity": 4.44, "notes_on_the_results": {"warnings": ["The static dielectric tensor may be off by 0.1% because a polar mode is soft. Rerun with .accuracy('high') and without any SCF tolerance, then compare the two tensors."]}}, "structure": {"about": "As relaxed above. The first 180 atoms are the film's.", "cell_in_the_plane_A": [[5.417, 0.0], [0.0, 15.777]], "symbols": "O O Y O Sc Sc O Y O O O O Y O Sc Sc O Y O O O O Y O Sc Sc O Y O O O O Y O Sc Sc O Y O O O O Y O Sc Sc O Y O O O O Y O Sc Sc O Y O O O O Y O Sc Sc O Y O O O O Y O Sc Sc O Y O O O O Y O Sc Sc O Y O O O O Y O Sc Sc O Y O O O O Y O Sc Sc O Y O O O O Y O Sc Sc O Y O O O O Y O Sc Sc O Y O O O O Y O Sc Sc O Y O O O O Y O Sc Sc O Y O O O O Y O Sc Sc O Y O O O O Y O Sc Sc O Y O O O O Y O Sc Sc O Y O O S W S S W S S W S S W S S W S S W S S W S S W S S W S S W S", "positions_A": "3.38 3.82 36.17; 3.38 0.15 36.17; 2.74 5.93 35.51; 0.52 1.98 35.74; 5.20 0.13 35.32; 5.20 3.84 35.32; 4.87 5.93 35.18; 2.60 1.98 35.16; 1.51 4.49 34.23; 1.51 7.36 34.23; 4.34 3.44 33.57; 4.34 0.52 33.57; 0.08 5.93 32.91; 1.92 1.98 32.90; 2.61 0.04 32.54; 2.61 3.93 32.54; 3.32 5.93 32.32; 5.24 1.98 32.13; 0.98 4.50 31.40; 0.98 7.36 31.40; 3.67 3.43 30.78; 3.67 0.54 30.78; 2.53 5.93 30.07; 0.63 1.98 29.99; -0.07 0.00 29.67; -0.07 3.96 29.67; 4.64 5.93 29.36; 2.75 1.98 29.31; 1.61 4.50 28.57; 1.61 7.36 28.57; 4.31 3.42 27.93; 4.31 0.54 27.93; 0.04 5.93 27.19; 1.94 1.98 27.15; 2.64 0.01 26.83; 2.64 3.96 26.83; 3.34 5.93 26.50; 5.24 1.98 26.46; 0.96 4.49 25.72; 0.96 7.37 25.72; 3.67 3.42 25.08; 3.67 0.54 25.08; 2.54 5.93 24.33; 0.63 1.98 24.30; -0.07 0.01 23.98; -0.07 3.96 23.98; 4.65 5.93 23.66; 2.74 1.98 23.62; 1.61 4.49 22.87; 1.61 7.37 22.87; 4.31 3.42 22.23; 4.31 0.54 22.23; 0.04 5.93 21.49; 1.94 1.98 21.45; 2.64 0.02 21.13; 2.64 3.95 21.13; 3.34 5.93 20.81; 5.24 1.98 20.77; 0.96 4.49 20.02; 0.96 7.37 20.03; 3.67 3.41 19.38; 3.67 0.55 19.38; 2.53 5.93 18.64; 0.64 1.98 18.60; -0.07 0.02 18.28; -0.07 3.95 18.28; 4.65 5.93 17.97; 2.75 1.98 17.89; 1.61 4.48 17.17; 1.61 7.37 17.17; 4.30 3.42 16.55; 4.30 0.55 16.55; 0.04 5.92 15.83; 1.96 1.98 15.65; 2.67 15.77 15.41; 2.67 3.97 15.41; 3.35 5.93 15.07; 5.20 1.98 15.03; 0.94 4.47 14.37; 0.92 7.40 14.39; 3.77 3.41 13.72; 3.77 0.55 13.72; 2.67 5.92 12.83; 0.44 1.98 12.76; 0.08 15.68 12.62; 0.08 4.06 12.62; 4.75 5.92 12.22; 2.57 1.98 12.39; 1.91 4.11 11.79; 1.87 7.72 11.80; 3.38 11.70 36.17; 3.38 8.04 36.17; 2.74 13.82 35.51; 0.52 9.87 35.74; 5.20 8.02 35.32; 5.20 11.72 35.32; 4.87 13.82 35.18; 2.60 9.87 35.16; 1.51 12.38 34.23; 1.51 15.25 34.23; 4.34 11.33 33.57; 4.34 8.41 33.57; 0.08 13.82 32.91; 1.92 9.87 32.90; 2.61 7.92 32.54; 2.61 11.82 32.54; 3.32 13.82 32.32; 5.24 9.87 32.13; 0.98 12.38 31.40; 0.98 15.25 31.40; 3.67 11.32 30.78; 3.67 8.43 30.78; 2.53 13.82 30.07; 0.63 9.87 29.99; -0.07 7.89 29.67; -0.07 11.85 29.67; 4.64 13.82 29.36; 2.75 9.87 29.31; 1.61 12.39 28.57; 1.61 15.25 28.57; 4.32 11.31 27.93; 4.32 8.43 27.93; 0.04 13.82 27.19; 1.94 9.87 27.15; 2.64 7.90 26.83; 2.64 11.85 26.83; 3.34 13.82 26.50; 5.24 9.87 26.46; 0.96 12.37 25.72; 0.96 15.26 25.72; 3.67 11.31 25.08; 3.67 8.43 25.08; 2.54 13.82 24.33; 0.63 9.87 24.30; -0.07 7.90 23.98; -0.07 11.84 23.98; 4.65 13.82 23.66; 2.74 9.87 23.62; 1.61 12.37 22.87; 1.61 15.26 22.87; 4.32 11.31 22.23; 4.32 8.43 22.23; 0.04 13.81 21.49; 1.94 9.87 21.45; 2.64 7.90 21.13; 2.64 11.84 21.13; 3.34 13.82 20.81; 5.24 9.87 20.77; 0.96 12.37 20.03; 0.96 15.26 20.02; 3.67 11.30 19.38; 3.67 8.44 19.38; 2.53 13.82 18.64; 0.64 9.87 18.59; -0.07 7.91 18.28; -0.07 11.84 18.28; 4.65 13.82 17.97; 2.75 9.87 17.89; 1.61 12.38 17.17; 1.61 15.26 17.17; 4.29 11.30 16.55; 4.29 8.44 16.55; 0.04 13.82 15.83; 1.95 9.87 15.66; 2.66 7.89 15.41; 2.66 11.86 15.41; 3.35 13.81 15.07; 5.20 9.87 15.04; 0.92 12.35 14.39; 0.94 15.28 14.37; 3.74 11.30 13.71; 3.74 8.45 13.71; 2.67 13.82 12.83; 0.44 9.87 12.79; 0.07 7.78 12.64; 0.07 11.96 12.64; 4.75 13.82 12.22; 2.54 9.87 12.38; 1.87 12.02 11.80; 1.91 15.63 11.79; 3.03 8.28 6.01; 3.94 9.87 7.55; 3.05 8.33 9.16; 3.03 11.47 6.01; 3.93 13.02 7.62; 3.05 11.41 9.16; 0.35 9.87 6.00; 1.23 11.45 7.59; 0.32 9.87 9.16; 3.01 14.63 6.09; 3.91 0.39 7.71; 3.02 14.55 9.24; 0.33 13.06 6.05; 1.21 14.60 7.68; 0.31 12.98 9.20; 2.99 1.98 6.16; 3.91 3.57 7.71; 3.02 1.98 9.30; 0.30 0.43 6.14; 1.19 1.98 7.74; 0.29 0.37 9.28; 3.01 5.11 6.09; 3.93 6.72 7.62; 3.02 5.20 9.24; 0.30 3.54 6.14; 1.21 5.15 7.68; 0.29 3.60 9.28; 0.33 6.69 6.05; 1.23 8.30 7.59; 0.31 6.76 9.20"}, "run_times": ["structure search with the learned potential PET-MAD and D3 (240 atoms): 374 s on 16 vCPUs (AMD EPYC).", "r²SCAN+rVV10 relaxation of the stack in our DFT code (210 atoms): 610 s on 32 vCPUs (AMD EPYC).", "r²SCAN+rVV10 gating of the stack with frozen ions in our DFT code (210 atoms): 951 s on 32 vCPUs (AMD EPYC).", "r²SCAN+rVV10 gating of the stack with relaxed ions in our DFT code (210 atoms): 3,974 s on 60 vCPUs (Intel Xeon).", "r²SCAN+rVV10 dielectric response of the bulk crystal in our DFT code (20 atoms): 73 s on 16 vCPUs (AMD EPYC)."]}